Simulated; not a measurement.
{"formula": "AgCr(PO4)2", "space_group": "P-1", "property": "lattice thermal conductivity", "of": {"temperature_K": 600}, "method": {"name": "the phonons' Boltzmann equation with three-phonon, four-phonon and isotope scattering but none by electrons or spins, and wave-like tunnelling between branches, on forces from r²SCAN+U", "program": "The DFT code, phono3py 4.13 and FourPhonon 1.3, with our own scripts for the force constants", "known_error": "In our test of r²SCAN near 300 K on 44 crystals that are bonded in three dimensions, it lay typically 13% above single crystals' measured values and 50% above polycrystals', and one in ten was off by a factor of 2. None of those was a metal or a magnet, or held hydrogen."}, "notes": ["The crystal is taken as perfectly ordered, and any mixing of its elements on one kind of site, as in a solid solution, would usually lower the conductivity, and greatly if their masses differ widely.", "The conductivity is a mean over directions, for the perfect lattice as it is at 0 K, whether or not that survives to this temperature.", "The force constants were fitted to the forces in 142 randomly displaced supercells, without the long-range forces of Born charges, which need a gap.", "The forces are those of the ferrimagnetic state that was calculated, at 0 K. Heat that the spins carry is left out, and so is their scattering of phonons. That scattering would lower the lattice's part, above all where the spins are disordered.", "The strongest bonds set the cubic forces' share, which says little of a loosely held atom.", "The carriers' medians are weighted by the heat that each mode carries, and that of the free path needn't be the product of the other two. These medians follow whichever modes still carry the heat, so more scattering can raise them.", "The carriers' speed along a direction is only its part that way, and the figures that name no direction are of the mean.", "Branches are counted from the lowest at each wavevector.", "The phonons' mesh has 693 wavevectors, and a listed mode's share of the heat is that of all its equivalent wavevectors together. The modes nearest Γ also stand for the longer waves that the mesh misses, so their shares, and those of the lowest frequencies, depend on the mesh. The four-phonon rates are sampled at random, so the lifetime and share of a mode that is scattered mostly that way can be far off.", "Tunnelling between branches is in the conductivity, and is left out of the shares of the heat and of the medians.", "An element's sites are numbered in the order in which the structure lists them.", "The heat capacity and the diffusivity too are the vibrations' alone.", "The supercells' electrons are smeared by 0.2 eV, which weakens any anomaly that comes from the Fermi surface.", "Wavevectors q are in the reciprocal axes of the conventional cell.", "The remaining notes are on the crystal's structure and ground state.", "r²SCAN+U can choose the wrong magnetic order, or give one to a crystal that really has none.", "With a U, an order of the d orbitals can distort a crystal far more than it really does."], "caution": "Some of these results are doubtful; see the notes after them.", "values": {"conductivity_W_per_m_K": 3.0, "conductivity_by_axis_W_per_m_K": {"a": 2.6, "b": 3.5, "c": 2.4}, "principal_conductivities_W_per_m_K": [2.0, 2.6, 4.3], "isotopically_pure_conductivity_W_per_m_K": 3.0, "conductivity_in_100_nm_grains_W_per_m_K": 2.6, "conductivity_by_axis_within_one_100_nm_grain_W_per_m_K": {"a": 2.2, "b": 3.1, "c": 2.0}, "frequency_below_which_heat_is_carried_in_100_nm_grains_cm-1": {"50%": 87, "90%": 309}, "percent_of_heat_by_the_lowest_three_branches_in_100_nm_grains": 55, "lattice_thermal_diffusivity_mm2_per_s": 1.0, "isochoric_heat_capacity_MJ_per_m3_K": 2.96, "heat_carriers": {"median_free_path_nm": 7.2, "median_speed_km_per_s": 2.8, "median_lifetime_ps": 3.2, "percent_of_heat_capacity_that_carries_half_the_heat": 1.7}, "heat_carriers_along_the_best_direction": {"median_speed_km_per_s": 2.3, "median_lifetime_ps": 3.7, "percent_of_heat_capacity_that_carries_half_the_heat": 0.81}, "heat_carriers_along_the_worst_direction": {"median_speed_km_per_s": 1.6, "median_lifetime_ps": 2.8, "percent_of_heat_capacity_that_carries_half_the_heat": 1.1}, "frequency_below_which_heat_is_carried_cm-1": {"50%": 72, "90%": 290}, "percent_of_heat_by_frequency_cm-1": {"0 to 50": 27, "50 to 100": 35, "100 to 150": 12, "150 to 200": 7, "200 to 250": 6, "250 to 300": 4, "300 to 350": 3, "350 to 400": 2, "over 400": 3}, "percent_of_heat_by_branch": {"1": 17, "2": 20, "3": 25, "4": 7, "5": 5, "6": 4, "7 to 36": 22}, "modes_that_carry_the_most_heat": [{"branch": 3, "at": "q = (1/11, −1/9, 0)", "equivalent_wavevectors": 2, "frequency_cm-1": 53, "speed_km_per_s": 6.4, "lifetime_ps": 11, "percent_of_heat": 2.9}, {"branch": 3, "at": "q = (0, 1/9, 0)", "equivalent_wavevectors": 2, "frequency_cm-1": 59, "speed_km_per_s": 6.7, "lifetime_ps": 8.8, "percent_of_heat": 2.5}, {"branch": 2, "at": "q = (1/11, 0, 0)", "equivalent_wavevectors": 2, "frequency_cm-1": 24, "speed_km_per_s": 3.3, "lifetime_ps": 33, "percent_of_heat": 2.2}, {"branch": 3, "at": "q = (0, 0, 1/7)", "equivalent_wavevectors": 2, "frequency_cm-1": 36, "speed_km_per_s": 6.0, "lifetime_ps": 8.9, "percent_of_heat": 1.7}, {"branch": 1, "at": "q = (1/11, 0, 0)", "equivalent_wavevectors": 2, "frequency_cm-1": 22, "speed_km_per_s": 2.9, "lifetime_ps": 31, "percent_of_heat": 1.5}, {"branch": 3, "at": "q = (1/11, 0, 0)", "equivalent_wavevectors": 2, "frequency_cm-1": 32, "speed_km_per_s": 3.7, "lifetime_ps": 17, "percent_of_heat": 1.4}, {"branch": 2, "at": "q = (−1/11, 1/9, 1/7)", "equivalent_wavevectors": 2, "frequency_cm-1": 39, "speed_km_per_s": 3.4, "lifetime_ps": 21, "percent_of_heat": 1.3}, {"branch": 1, "at": "q = (0, 0, 1/7)", "equivalent_wavevectors": 2, "frequency_cm-1": 21, "speed_km_per_s": 3.4, "lifetime_ps": 22, "percent_of_heat": 1.3}], "heat_capacity_weighted_anharmonic_linewidth_percent_of_frequency": 3.6, "cubic_forces_at_classical_thermal_displacements_percent_of_harmonic": 22, "four_phonon_percent_of_heat_carrying_phonons_scattering": 19, "tunnelling_percent_of_conductivity": 16}, "structure": {"cell": {"a": 4.661, "b": 4.883, "c": 7.49, "alpha": 93.66, "beta": 98.76, "gamma": 118.18}, "sites": [["Ag", "1a", 0, 0, 0], ["Cr", "1b", 0, 0, 0.5], ["P", "2i", 0.217, 0.5823, 0.288], ["O", "2i", 0.0341, 0.7089, 0.6439], ["O", "2i", 0.0795, 0.8175, 0.2777], ["O", "2i", 0.27, 0.4856, 0.1049], ["O", "2i", 0.4516, 0.2506, 0.5703]], "relaxed_in": "r²SCAN+U (U = 1 eV on Cr)", "starting_structure": "a calculated one from the Alexandria database"}, "ground_state": {"method": "r²SCAN+U", "program": "dft", "energy_above_hull_meV_per_atom": 78, "magnetic_order": "ferrimagnetic"}, "notes_on_the_results": {"notes": ["The direction of the lowest principal value lies 31° from c.", "In r²SCAN+U the crystal has no gap, or one of under 0.1 eV. Heat that electrons carry, which is most of a good metal's, is left out, and so is their scattering of phonons. In our test, InAs, InSb and black phosphorus, whose calculated gaps are under 0.1 eV, came within 13% of their measured conductivities. Cu, TiC and θ-TaN came within 15% of the lattice's part in published calculations that have that scattering, but W was 4 times as high. Al was about 2 to 3.5 times as high as published even without it. TiN, HfN, TaC and NbC, which were checked for their high values, were 4 to 9 times as high as published lattice parts.", "The conductivity would be 22% higher without four-phonon scattering, and 1% lower in the relaxation-time approximation.", "Our own correction for the longest sound waves, which phono3py's mesh samples poorly, gives 10% of the conductivity.", "The grains' walls are taken to scatter every phonon. The conductivity in grains includes 0.47 W/(m K) of tunnelling, which was calculated again with the walls' scattering added to the modes' widths. The values by axis within one grain include tunnelling.", "Tunnelling isn't calculated again for the mean values without four-phonon scattering and with one isotope of each element, but is held at 0.47 W/(m K).", "By the fitted force constants, the lowest optical mode at Γ is 83 cm⁻¹, moving the atoms mostly along a, with 65% of its kinetic energy on Ag, 17% on O and 10% on Cr; and the lowest mode of the waves that double the cell, at q = (0, 1/2, 0), is 32 cm⁻¹, with 69% of its kinetic energy on Ag and 23% on O (14% on O3). Under 40 cm⁻¹ the fit can be off by tens of cm⁻¹, and can hide a weak instability. A mode can be low because its atoms are heavy, so these shares needn't show which atom is held most loosely.", "A separate calculation of its harmonic spectrum, by frozen waves, found no imaginary mode at its own wavevectors.", "The remaining notes are on the crystal's structure and ground state.", "The crystal's relaxation moved far from the starting structure.", "The crystal's relaxation began in space group R-3 with 12 atoms in the primitive cell, and didn't keep that symmetry.", "The crystal comes out as a metal with its U, which suits insulators: a U favours moments, and an order of charges or orbitals that would open a gap can be missed."]}, "run_times": {"this_property": ["Drawing of randomly displaced supercells: 2 s on 4 vCPUs (AMD EPYC).", "r²SCAN+U single point, 146 runs (spin-polarised): from 24 s (36 atoms, 3×3×3 k-mesh) to 2.2 min (60 atoms, 70 k-points) on 16 vCPUs, summing to 2.4 h.", "phono3py and FourPhonon, phonon Boltzmann transport with three-phonon scattering and randomly sampled four-phonon processes, after a fit of force constants to given forces (12 atoms, 693 three-phonon q-points): 8.3 min on 16 vCPUs (AMD EPYC).", "Together these used 40 vCPU-hours."]}}